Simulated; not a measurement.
{"formula": "Pd2AuBi2", "space_group": "C2/m", "property": "optical response and colour of a metal", "method": {"name": "r²SCAN", "program": "dft", "known_error": "In our tests on 21 metals, its reflectance near 633 nm missed the measured one by 4 percentage points in the median, but by 19 to 28 in copper, TiN and AuAl₂, and in an earlier test by 38 in VN."}, "notes": ["The spectrum is that of independent particles, without local fields or spin–orbit coupling. The free electrons' damping isn't calculated, but taken as 0.1 eV. The transitions between bands are smeared by 0.1 eV, and their lifetimes, which would smooth peaks and dips, are left out.", "A reflectance is a flat surface's at normal incidence, and the colour is that of its mirror reflection in daylight. They and ε are means over polarisations. The film is free-standing and has that mean ε, and the sunlight is AM1.5G. The sphere is far smaller than the wavelength, and a value for a range is a mean over photon energy.", "r²SCAN puts the filled d bands of Au too high, so any transitions from them begin too low, in a true metal by some tenths of an eV.", "The lowest plasmon is taken as the first energy at which ε₁ rises through zero with an ε₂ under 2, or under 5 if that zero is sharp. The strongest peak of energy loss can lie far higher. Over 8 eV ε₁ often grazes zero, so the plasmon can be many eV wide, and another zero could have counted. Its energy hasn't been tested against measurement."], "structure": {"cell": {"a": 12.008, "b": 5.166, "c": 8.125, "beta": 121.38}, "sites": [["Pd", "4i", 0.0025, 0, 0.1901], ["Pd", "4i", 0.3754, 0, 0.9753], ["Au", "4i", 0.1362, 0, 0.604], ["Bi", "4i", 0.2324, 0, 0.1542], ["Bi", "4i", 0.4035, 0, 0.6525]], "relaxed_in": "r²SCAN", "starting_structure": "a calculated one from the Alexandria database"}, "values": {"unscreened_plasma_energy_of_free_electrons_eV": 4.7, "least_unscreened_plasma_energy_over_polarisations_eV": 4.49, "polarisation_of_plasmon_and_onset": "in the direction in which the crystal conducts best", "lowest_plasmon_eV": 9.69, "interband_onset_eV": null, "reflectance_percent": {"450 nm": 61, "550 nm": 62, "633 nm": 63, "650 nm": 63}, "permittivity_at_633_nm": {"ε1": -6.4, "ε2": 25}, "interband_ε2": {"0.5 eV": 88, "0.75 eV": 55, "1 eV": 44, "1.25 eV": 34, "1.5 eV": 30, "2 eV": 24, "3 eV": 15, "5 eV": 6.4}, "plasmonic_quality_−ε1/ε2_at_633_nm": 0.26, "colour_CIELAB": {"L*": 83, "a*": 0, "b*": 1, "C*": 1}, "sunlight_absorbed_by_an_opaque_piece_percent": 34, "daylight_through_a_10_nm_film_percent": 19, "width_of_hyperbolic_range_eV": 0.0, "absorption_of_a_small_sphere_in_water_um2_per_um3": {"400 to 700 nm": 13, "700 to 1350 nm": 4.2}, "mean_interband_ε2_from_800_to_2500_nm": 46}, "ground_state": {"method": "r²SCAN", "program": "dft", "energy_above_hull_meV_per_atom": 89, "magnetic_order": "none"}, "notes_on_the_results": {"notes": ["The free electrons' plasma energy is 4.70 eV (5.0 at 19° from a, 4.5 at 51° from c and 4.5 along b). The plasmon is given for light polarised in the direction in which the crystal conducts best. With the transitions between bands, the lowest plasmon lies at 9.69 eV, where that polarisation's ε₁ rises through zero and ε₂, with the free electrons' part, is 1.8.", "For light polarised in the direction in which the crystal conducts best, the ε₂ of the transitions between bands is already over 1 at 0.3 eV, the lowest energy that is looked at, so no onset is given. A clear window, in which it stays under 1 just above the plasmon, is looked for only where the plasmon lies under 5 eV.", "At 633 nm, depending on the polarisation, the reflectance runs from 59 to 68%, a contrast of 9 points.", "The absorption of a small sphere of it in water has no strong, clear peak between 0.5 and 5 eV, but rises to 82 μm² per μm³ by 5 eV. The sphere's plasmon needs ε₁ near −3.5 and a small ε₂."]}, "run_times": {"this_property": ["r²SCAN single point with independent-particle optics (10 atoms, 300 k-points, 169 bands, k·p interpolation between the k-points): 65 s on 16 vCPUs (Intel Xeon)."]}}